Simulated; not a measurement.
{"formula": "FeCu2Zn8", "space_group": "C2/m", "property": "altermagnetism and spin splitting", "method": {"name": "r²SCAN", "program": "dft", "known_error": "Its classing of a given order agreed with a second analysis for all 137 antiferromagnets in our tests, so it is as sure as the calculated order and structure."}, "notes": ["The remaining notes are on the crystal's structure and ground state.", "r²SCAN puts the magnetic metals Cr, Fe and Co too low in energy beside many of their compounds, so one that has been made can seem unstable, most of all where that element is among its competing phases.", "r²SCAN can give a metal moments that are too large, or that the real one lacks, and can choose the wrong order."], "structure": {"cell": {"a": 13.447, "b": 3.755, "c": 5.917, "beta": 105.62}, "sites": [["Fe", "2a", 0, 0, 0], ["Cu", "4i", 0.2688, 0, 0.3596], ["Zn", "4i", 0.0945, 0, 0.4605], ["Zn", "4i", 0.1819, 0, 0.9099], ["Zn", "4i", 0.3631, 0, 0.8111], ["Zn", "4i", 0.4531, 0, 0.2646]], "relaxed_in": "r²SCAN", "starting_structure": "a calculated one from the Alexandria database"}, "values": {"is_altermagnet": false, "largest_spin_moment_within_a_sphere_μB": 2.5}, "ground_state": {"method": "r²SCAN", "program": "dft", "energy_above_hull_meV_per_atom": 38, "magnetic_order": "antiferromagnetic"}, "notes_on_the_results": {"notes": ["In the calculated order, spins are parallel out to 3.75 Å, and opposed in all of the Fe–Fe pairs at 5.92 Å and in all at 6.98 Å. The real crystal's pattern can be another.", "It isn't an altermagnet, since a translation takes one spin's atoms to the other's, which makes the two spins' bands the same at every k-point. None of the orders that were searched is one."]}}